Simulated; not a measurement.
{"defect": "interstitial H", "place": "4.1 Å into the Si from interface 1, the (001) interface of Ge under Si", "stack": "Ge on Si(001)", "series": ["interstitial H in a stack of Ge on Si(001), by its depth at interface 1, the (001) interface of Ge under Si"], "model": "The clean cell has 240 atoms and is 12.2 × 12.2 Å in the plane. It repeats 17 Å of Ge and 16 Å of Si, with no vacuum. The cell is a coherent (001) superlattice of 17 Å of Ge and 16 Å of Si, with Si's r²SCAN lattice constant in the plane (a = 5.444 Å). The Ge is compressed by 4.1%. It was built from the ideal lattices, and r²SCAN relaxed its atoms and its period.", "method": "Plane-wave PAW DFT in our DFT code, with waves that fade out about a cutoff of 510 eV and end at 561, the one k-point (¼, ¼, ¼) and 0.01 eV of Gaussian smearing. The meta-GGA r²SCAN and the screened hybrid HSE06 each relaxed all the atoms, at a fixed lattice. The learned potential PET-MAD, which knows no charge, relaxed 64 starts near this site and proposed 26 forms. Rough neutral single points, and then the relaxed states' orbitals, suggested which charges could be stable with the Fermi level between about -1.0 and 1.1 eV on HSE06's scale below. No charge past ±4 was tried, nor past ±2 in a cell that differs from the clean one only by an O atom or an added H. r²SCAN relaxed the likeliest forms, and some that were built by rule, with the charge +1, 0 or −1. In each charge that it held, it also relaxed any new form among the lowest two that another learned potential found from those forms and 32 or more distortions. That search had two rounds, whose starts and forms are counted together, repeats included. The second had more and other distortions, and handed up to twice as many forms to r²SCAN. HSE06 relaxed the lowest of them and further starts, with the charge +1, 0 or −1. Each charge's lowest state was then solved again, in every functional, with a free spin and a search for lower electronic states. A charge counts only if it stays at the defect. Its periodic images are removed by this study's own solution of Komsa and Pasquarello's model, with a Gaussian charge and a fitted dipole between layers of calculated permittivity, lined up at the far atoms. As a check, HSE06 relaxed each state again in a cell of twice the area, without that search. A layer's band edges are calculated apart, in the same functional on a k-mesh, and lined up by the potential at its inner atoms. They are the bulk material's, and lack a thin layer's confinement, though a monolayer's are those of the lone sheet. A crystal's have r²SCAN's shift from spin–orbit coupling, which nothing else has, and a glass's lie in the tails of its bands. No energy has vibrations or temperature.", "known_errors": "Against 10 measured levels of dangling bonds at Si and SiC under SiO₂, HSE06 was 0.58 eV off on average (28% of the gap). That failed our check, as it did no better between like cases than predicting no change. On Si its +1/0 levels were on average 0.31 eV too low (28%), and its 0/−1 levels 0.13 eV too high (12%). On SiC those of a C adatom over a second-layer C, which may not be the measured centre, were 2.01 eV too high (62%). Against 46 measured levels of main-group defects in bulk crystals, placed in the middle of such stacks' channels, HSE06 gave a value for 43, and was 0.13 eV off on average (7% of the gap). That missed our marks, but beat predicting no change between like cases. Against 24 measured levels of transition metals placed likewise, HSE06 was 0.18 eV off on average (13% of the gap). That passed our check. Against 7 measured valence offsets of heterojunctions, HSE06 was 0.12 eV off on average (23% of their size). That missed our marks, but beat predicting no change between like cases. HSE06's isotropic hyperfine couplings were a median of 22% from 9 measured ones. That missed our marks, but beat predicting no change between like cases. This stack's HSE06 barrier for holes from Ge into Si, as a mean over its interfaces, is 0.19 eV (24%) over the median of 2 laboratories' measurements. A 4×4 k-mesh moved r²SCAN's formation energies of seven defects by up to 0.03 eV (about 1%) in a stack on Si that is 12 Å wide, and a Si vacancy's by 0.18 eV (about 5%) in one of 11 Å. The search for forms had one round unless the method says two, and it can miss a lower one, above all in a glass. After one round, a harder search put some charge over 0.1 eV lower in r²SCAN in 18 of 70 random defects, by 0.55 eV on average (19% of those formation energies) and up to 1.3. After two, a third round did so in 8 of 50 others, by 0.47 eV on average (23% of those formation energies) and up to 1.0. A state with fewer than two unpaired electrons had our DFT code's light search for lower electronic states, and its standard one lowered none of 180 such states. In 139 defects, VASP's r²SCAN levels on the same structures differed by 0.02 eV on average (0.8% of the first layer's HSE06 gap).", "notes": ["In charge +1 it lies 2.8 Å into the Si from interface 1, the (001) interface of Ge under Si.", "In HSE06 the conduction band of Si reaches into the gap of Ge, to 0.16 eV, so a level or a Fermi level over that lies in that band.", "At a level outside the gap of Ge, one of the two charges would in time give its carrier to those bands. It stays at the defect here, since this thin cell's gap is wider or its own atoms hold it."], "conventions": "Edges, levels and orbitals count from each functional's own valence edge of Ge, where that layer comes nearest to the defect. A formation energy has the Fermi level there, and exchanges atoms with H₂ molecules. Atoms keep their numbers in the clean stack. The near atoms' places count from the defect's centre, with z across the layers. Each is at its periodic image nearest that, so a bond may cross the cell's edge. An IAO charge is an atom's charge in our DFT code's intrinsic atomic orbitals. A distortion includes any shift of whole layers against each other, which so small a cell can exaggerate.", "band_edges_eV": {"HSE06": {"Ge": {"valence": 0.0, "conduction": 0.45}, "Si": {"valence": -0.96, "conduction": 0.16}}, "HISS": {"Ge": {"valence": 0.0, "conduction": 0.66}, "Si": {"valence": -1.03, "conduction": 0.38}}, "TASK": {"Ge": {"valence": 0.0, "conduction": 0.56}, "Si": {"valence": -0.94, "conduction": 0.07}}, "r²SCAN": {"Ge": {"valence": 0.0, "conduction": 0.18}, "Si": {"valence": -0.9, "conduction": -0.15}}, "G₀W₀ from HSE06, in the bulk crystal, on HSE06's scale, with no like correction to the defect's levels": {"known_error": "G₀W₀'s edges aren't shown to be better than the hybrids'.", "Ge": {"valence": -0.54, "conduction": 0.08}, "Si": {"valence": -1.51, "conduction": -0.11}}}, "lowest held charges as the Fermi level rises through the gap of Ge": {"HSE06": ["−1"], "HISS": ["+1", "−1"], "TASK": ["−1"], "r²SCAN": ["−1"]}, "charge_transition_levels": [{"charges": "+1/0", "eV": {"HSE06": -0.02, "HISS": 0.18, "TASK": -0.16, "r²SCAN": -0.27}, "against Ge": {"under the valence edge": ["HSE06", "TASK", "r²SCAN"], "in the gap": ["HISS"]}, "in_HSE06": {"both_charges_can_be_the_lowest": false, "mass_weighted_distortion_angstrom_root_u": 6.2, "note": "The two charges differ in their bonds, so the distortion and any relaxation energy include that rebonding, which may have a barrier.", "from the edges of Ge, eV": {"over_valence": -0.02, "under_conduction": 0.46}, "from the edges of Si, eV": {"over_valence": 0.95, "under_conduction": 0.18}, "at the fixed atoms of charge 0": {"vertical_level_eV": -0.08, "relaxation_energy_eV": 0.06}, "eV in a cell of twice the area": 0.0}}, {"charges": "+1/−1", "eV": {"HSE06": -0.18, "HISS": 0.04, "TASK": -0.25, "r²SCAN": -0.34}, "against Ge": {"under the valence edge": ["HSE06", "TASK", "r²SCAN"], "in the gap": ["HISS"]}, "in_HSE06": {"both_charges_can_be_the_lowest": true, "mass_weighted_distortion_angstrom_root_u": 5.2, "note": "The two charges differ in their bonds, so the distortion and any relaxation energy include that rebonding, which may have a barrier.", "from the edges of Ge, eV": {"over_valence": -0.18, "under_conduction": 0.62}, "from the edges of Si, eV": {"over_valence": 0.79, "under_conduction": 0.34}, "eV in a cell of twice the area": -0.17}}, {"charges": "0/−1", "eV": {"HSE06": -0.34, "HISS": -0.1, "TASK": -0.33, "r²SCAN": -0.41}, "against Ge": {"under the valence edge": ["HSE06", "HISS", "TASK", "r²SCAN"]}, "in_HSE06": {"both_charges_can_be_the_lowest": false, "mass_weighted_distortion_angstrom_root_u": 5.2, "note": "The two charges differ in their bonds, so the distortion and any relaxation energy include that rebonding, which may have a barrier.", "from the edges of Ge, eV": {"over_valence": -0.34, "under_conduction": 0.78}, "from the edges of Si, eV": {"over_valence": 0.63, "under_conduction": 0.5}, "eV in a cell of twice the area": -0.35}}], "U = E(q+1) + E(q−1) − 2E(q), in eV, by q": {"0": {"HSE06": -0.32, "HISS": -0.28, "TASK": -0.17, "r²SCAN": -0.15}}, "charge_states": [{"charge": "+1", "formation_energy_eV": {"HSE06": 1.82, "HISS": 1.69, "r²SCAN": 1.95}, "in_HSE06": {"net_spin_moment_mu_B": 0, "atoms": [{"atom": "H241", "bonds_angstrom": {"Si141": 1.582, "Si131": 1.59}, "bond_angles_degrees": [179.6], "iao_charge": -0.14}, {"atom": "Si131", "bonds_angstrom": {"H241": 1.59, "Si125": 2.332, "Si129": 2.332, "Si148": 2.334}, "bond_angles_degrees": [100.6, 100.7, 100.9, 116.4, 116.5, 116.9], "iao_charge": 0.23, "iao_charge_in_the_clean_stack": 0.0}, {"atom": "Si141", "bonds_angstrom": {"H241": 1.582, "Si136": 2.335, "Si156": 2.335, "Si151": 2.335}, "bond_angles_degrees": [100.7, 101.0, 101.1, 116.4, 116.5, 116.6], "iao_charge": 0.23, "iao_charge_in_the_clean_stack": 0.0}], "new_bonds_angstrom": {"Si131–H241": 1.59, "Si141–H241": 1.58}, "broken_bonds_angstrom": {"Si131–Si141": 3.17}, "largest_move_of_a_host_atom_angstrom": {"within 5 Å": 0.41, "beyond": 0.04}, "included_correction_for_periodic_images_eV": 0.05, "near_atoms_angstrom": {"Si148": [0.22, -0.95, -0.64], "Si159": [-0.3, 0.92, 0.69], "Si131": [1.81, -0.42, -2.27], "Si144": [-0.91, 2.74, -0.66], "Si163": [-2.12, 0.3, 2.06], "Si169": [1.52, 1.51, 2.06], "Si155": [0.92, -2.76, 0.69], "Si138": [-1.57, -1.54, -2.04], "H241": [3.04, 0.0, -1.35], "Si134": [-2.72, 2.14, -2.03], "Si139": [0.91, 3.35, -2.02], "Si123": [-2.15, 0.3, -3.39], "Si168": [-0.91, -3.35, 2.05], "Si171": [2.14, -0.31, 3.42], "Si143": [-3.37, -2.15, -0.66], "Si129": [1.47, 1.57, -3.45], "Si151": [3.36, 2.19, 0.76], "Si141": [4.27, 0.4, -0.43], "Si125": [2.72, -2.21, -3.45], "Si156": [4.61, -1.58, 0.76], "Si136": [5.86, 0.94, -2.05]}}, "change of HSE06's formation energy in a cell of twice the area, eV": 0.0}, {"charge": "0", "formation_energy_eV": {"HSE06": 1.81, "HISS": 1.87, "r²SCAN": 1.69}, "in_HSE06": {"net_spin_moment_mu_B": 1, "atoms": [{"atom": "H241", "bonds_angstrom": {"Si159": 1.625, "Si148": 1.627}, "bond_angles_degrees": [179.8], "iao_charge": -0.11}, {"atom": "Si148", "bonds_angstrom": {"H241": 1.627, "Si155": 2.318, "Si131": 2.318, "Si138": 2.319}, "bond_angles_degrees": [100.1, 100.2, 100.4, 116.8, 116.8, 117.2], "iao_charge": 0.07, "iao_charge_in_the_clean_stack": 0.0}, {"atom": "Si159", "bonds_angstrom": {"H241": 1.625, "Si163": 2.318, "Si144": 2.318, "Si169": 2.319}, "bond_angles_degrees": [100.1, 100.3, 100.5, 116.7, 116.8, 117.1], "iao_charge": 0.07, "iao_charge_in_the_clean_stack": 0.0}], "new_bonds_angstrom": {"Si148–H241": 1.63, "Si159–H241": 1.62}, "broken_bonds_angstrom": {"Si148–Si159": 3.25}, "largest_move_of_a_host_atom_angstrom": {"within 5 Å": 0.45, "beyond": 0.06}, "hirshfeld_spins": {"Si148": 0.17, "Si159": 0.17}, "hyperfine_couplings_MHz": [{"atom": "Si159", "isotope": "Si-29", "isotropic": -115.1, "principal_values": [-170.0, -87.7, -87.6]}, {"atom": "Si148", "isotope": "Si-29", "isotropic": -113.7, "principal_values": [-169.3, -86.0, -85.9]}, {"atom": "H241", "isotope": "H-1", "isotropic": -50.9, "principal_values": [-63.6, -63.6, -25.4]}, {"atom": "Si155", "isotope": "Si-29", "isotropic": 2.3, "principal_values": [1.5, 1.9, 3.5]}], "localised_orbitals": [{"eV": -0.07, "spin": "up", "filling": 1.0, "share_on_the_near_atoms": 0.53, "largest_shares": {"Si148": 0.14, "Si159": 0.14, "H241": 0.08}}], "included_correction_for_periodic_images_eV": 0.0, "near_atoms_angstrom": {"H241": [0.0, 0.0, 0.0], "Si159": [-0.42, 1.26, 0.94], "Si148": [0.42, -1.26, -0.94], "Si144": [-0.94, 2.83, -0.68], "Si138": [-1.55, -1.58, -2.1], "Si155": [0.94, -2.83, 0.69], "Si169": [1.56, 1.58, 2.11], "Si131": [2.2, -0.34, -2.1], "Si163": [-2.2, 0.33, 2.11], "Si123": [-2.12, 0.3, -3.39], "Si139": [0.92, 3.33, -2.03], "Si129": [1.52, 1.51, -3.39], "Si168": [-0.92, -3.34, 2.04], "Si134": [-2.74, 2.12, -2.03], "Si143": [-3.35, -2.12, -0.67], "Si171": [2.12, -0.3, 3.4], "Si151": [3.35, 2.12, 0.68]}}, "change of HSE06's formation energy in a cell of twice the area, eV": 0.01, "higher_forms_without_the_electronic_search": {"HSE06": [{"eV_higher": 0.15, "net_spin_moment_mu_B": 1, "new_bonds_angstrom": {"Si148–H241": 1.65}}]}}, {"charge": "−1", "formation_energy_eV": {"HSE06": 1.47, "HISS": 1.77, "r²SCAN": 1.28}, "in_HSE06": {"net_spin_moment_mu_B": 0, "atoms": [{"atom": "H241", "bonds_angstrom": {"Si148": 1.71}, "iao_charge": -0.24}], "new_bonds_angstrom": {"Si148–H241": 1.71}, "largest_move_of_a_host_atom_angstrom": {"within 5 Å": 0.35, "beyond": 0.06}, "included_correction_for_periodic_images_eV": 0.04, "near_atoms_angstrom": {"Si148": [0.58, -0.82, -0.47], "Si159": [-0.35, 0.97, 0.71], "H241": [1.9, -0.38, 0.52], "Si138": [-1.39, -1.48, -1.93], "Si169": [1.51, 1.51, 2.03], "Si163": [-2.16, 0.31, 2.04], "Si144": [-0.93, 2.76, -0.68], "Si131": [2.17, -0.29, -2.1], "Si155": [0.91, -2.81, 0.71], "Si123": [-2.11, 0.27, -3.35], "Si143": [-3.31, -2.11, -0.7], "Si171": [2.12, -0.31, 3.38], "Si151": [3.34, 2.11, 0.67], "Si139": [0.91, 3.34, -2.03], "Si134": [-2.74, 2.13, -2.04], "Si129": [1.52, 1.53, -3.41], "Si168": [-0.93, -3.37, 2.04]}}, "change of HSE06's formation energy in a cell of twice the area, eV": 0.0}], "agreement_of_the_functionals": {"formation_energies_of_one_sign": "3 of 3"}, "run_times": ["r²SCAN relaxation in our DFT code (240 atoms): 79 s on 16 vCPUs (AMD EPYC).", "search of the defect's forms with the learned potential PET-MAD, 2 runs (241 atoms): 456 to 580 s each on 16 vCPUs (AMD EPYC).", "r²SCAN single point with a search for lower states in our DFT code (240 atoms): 116 s on 32 vCPUs (AMD EPYC).", "r²SCAN rough single points on the proposed forms in our DFT code, 4 runs (241 atoms): 58 to 377 s each on 16 vCPUs (AMD EPYC, AMD EPYC 9755, Intel Xeon).", "r²SCAN relaxation in our DFT code, 26 runs (241 atoms): 11 to 26 s each on one H100.", "relaxations with a learned potential, and not DFT, 6 runs (241 atoms): 3 to 10 s each on one shared H100.", "r²SCAN single point with a search for lower states in our DFT code, 3 runs (241 atoms): 14 to 18 s each on one H100.", "HSE06 relaxation in our DFT code (240 atoms): 18 s on one H200.", "HSE06 single point with a search for lower states in our DFT code (240 atoms): 51 s on one H200.", "HSE06 relaxation in our DFT code, 10 runs (241 to 481 atoms): 18 to 120 s each on one H100.", "HSE06 single point with a search for lower states in our DFT code, 4 runs (241 atoms): 51 to 60 s each on one H100.", "HISS single point with a search for lower states in our DFT code, 3 runs (241 atoms): 67 to 78 s each on one H100.", "HISS single point with a search for lower states in our DFT code (240 atoms): 83 s on one H200.", "TASK single point with a search for lower states in our DFT code, 3 runs (241 atoms): 14 to 19 s each on one H100.", "TASK single point with a search for lower states in our DFT code (240 atoms): 118 s on 32 vCPUs (AMD EPYC)."]}